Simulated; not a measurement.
{"formula": "Cs2NaBiCl6", "space_group": "Fm-3m", "property": "the gap and the moments in a hybrid functional", "method": {"name": "a hybrid functional, starting from the crystal as relaxed in r²SCAN+rVV10", "program": "dft", "settings": {"hybrid": "r2SCANh"}, "run_in": "r²SCANh", "as_run": ["The DFT code calculated the crystal as relaxed in r²SCAN+rVV10, with no atom moved, in r²SCANh, which has 10% exact exchange at every range, with the rest of exchange and correlation from r²SCAN."], "in_general": "Bands and any moments are made self-consistent in the hybrid from the ground state's magnetic order, with atoms held and without spin–orbit coupling. The less a crystal screens, the more exact exchange it needs. In our tests against 125 nonmagnetic solids' measured gaps, HSE06 was mostly nearer where PBE0 gave under 5 eV, which averaged 0.5 too wide. PBE0 was nearer above. Beyond 6.5 eV both fell short. The DFT code gives the levels and the moments, and our own scripts find the band edges among them.", "caveats": ["Spin–orbit coupling, which is left out, may narrow this gap. In our tests on 266 insulators with bismuth, pooled over methods from PBE and r²SCAN to hybrids and G₀W₀, it took 0.45 eV off the gap in the median, and up to 1.7."]}, "notes": ["The DFT code calculated the crystal as relaxed in r²SCAN+rVV10, with no atom moved, in r²SCANh, which has 10% exact exchange at every range, with the rest of exchange and correlation from r²SCAN."], "structure": {"cell": {"a": 10.767}, "sites": [["Cs", "8c", 0.25, 0.25, 0.25], ["Na", "4a", 0, 0, 0], ["Bi", "4b", 0.5, 0.5, 0.5], ["Cl", "24e", 0.2502, 0, 0]], "relaxed_in": "r²SCAN+rVV10", "starting_structure": "a measured one from the Crystallography Open Database"}, "values": {"band_gap_by_r²SCANh_in_eV": 4.79}, "notes_on_the_results": {"notes": ["Band gap (r²SCANh): 4.79 eV, indirect, from W to L. The least direct gap is 4.97 eV, at L. Spin–orbit coupling, which is left out, may narrow this gap. In our tests on 266 insulators with bismuth, pooled over methods from PBE and r²SCAN to hybrids and G₀W₀, it took 0.45 eV off the gap in the median, and up to 1.7. r²SCAN+rVV10's own gap is 4.18 eV, and its least direct gap is 4.35 eV."]}, "run_times": {"this_calculation": ["r²SCANh single point with band energies (10 atoms, 16 k-points, bands at 2 k-points): 11 s on 16 vCPUs (Intel Xeon)."]}}